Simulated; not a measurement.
{"formula": "BaMn2P2", "space_group": "I4/mmm", "property": "relaxed structure and ground state", "method": {"name": "BLYP", "program": "dft", "in_general": "The crystal is relaxed with density functional theory in a plane-wave PAW code, using BLYP, a GGA functional, with spin. DFT starts from a learned potential's guess (PET-MAD or PET-OMat) where that lies near the starting structure, and from the starting structure too where the guess goes far. A few collinear magnetic orders are tried wherever a moment survives, and the relaxation keeps the starting symmetry unless such an order lowers it. All this is at 0 K, for perfectly ordered crystals, without zero-point energy, spin–orbit coupling, a Hubbard U or long-range dispersion forces."}, "values": {"volume_Å3_per_atom": 21.54, "density_g_per_cm3": 4.77, "formation_energy_eV_per_atom": -0.802, "band_gap_eV": 0.09, "least_direct_gap_eV": 0.13, "magnetic_order": "antiferromagnetic", "net_spin_moment_μB_per_formula_unit": 0.0, "largest_atomic_spin_moment_μB": 3.07}, "structure": {"cell": {"a": 4.037, "c": 13.212}, "sites": [["Ba", "2a", 0, 0, 0], ["Mn", "4d", 0, 0.5, 0.25], ["P", "4e", 0, 0, 0.3497]], "relaxed_in": "BLYP", "starting_structure": "a measured one from the Crystallography Open Database", "before_relaxation": {"space_group": "I4/mmm", "cell": {"a": 4.037, "c": 13.061}, "sites": [["Ba", "2a", 0, 0, 0], ["Mn", "4d", 0, 0.5, 0.25], ["P", "4e", 0, 0, 0.357]]}}, "measured": ["The calculation began from the structure of COD 7221162 (Zeitschrift fuer Naturforschung, Teil B. Anorganische Chemie, Organische Chemie (33,1978-41,1986) 35 141 1980)."], "notes_on_the_results": {"notes": ["Relaxed BaMn₂P₂: space group I4/mmm, 5 atoms in the primitive cell, 21.54 Å³ per atom, 4.77 g/cm³", "Neighbours: Ba has 8 P at 3.48 Å [BaP₈ cube]. Mn has 4 P at 2.41 Å and 4 Mn at 2.85 Å [MnP₄ tetrahedron, angles 107 to 114°]. P has 4 Mn at 2.41 Å and 4 Ba at 3.48 Å. The shortest Ba–Mn distance is 3.87 Å.", "Formation energy: −0.802 eV per atom, from bcc Ba (space group Im-3m), α-Mn (space group I-43m, taken as ferrimagnetic, unlike the real metal) and black P (space group Cmce; measured enthalpies usually start from red P or else from white P, which lies higher).", "Magnetism: antiferromagnetic, with no net moment. Spins are opposed in all of the Mn–Mn pairs at 2.85 Å and in none at 4.04 Å. The spins form alternating (101) layers, 1.9 Å apart. The moments within atomic spheres, whose radii are about 0.4 of each atom's shortest bond and so grow with it, are Mn ±3.07 μB.", "This is the lowest state found from 22 collinear starts. On one structure close to the final one, rougher runs with fewer k-points give the states these energies in meV per Mn, by the share of Mn–Mn pairs that are opposed: this order (all at 2.85 Å and all at 6.61 Å), −271; all at 2.85 Å and none at 6.61 Å, −253; half at 2.85 Å and none at 6.61 Å, −139; half at 2.85 Å and half at 6.61 Å, −120; parallel (1.8 μB on Mn), 0. With each relaxed and with the full k-points, this state lies 113 meV per Mn below parallel spins. The list leaves out further states, from +5.0 up.", "Band gap (BLYP): 0.09 eV, indirect, from the zone-boundary point k = (0, 0, 1) to a point near k = (0, 0, 0.45). At their nearest, the two edges' k-points lie 0.26 Å⁻¹ apart. The least direct gap is 0.13 eV, at a point near k = (0, 0, 0.53). Here k is in the reciprocal axes of the conventional cell."]}, "run_times": {"this_calculation": ["The learned potential PET-OMat, first guess at the structure, which DFT may not use (5 atoms): 7 s on 4 vCPUs (AMD EPYC).", "BLYP single point, 26 runs: from 4 s (5 atoms, 400 k-points, light settings) to 9 s (5 atoms, 800 k-points, spin-polarised) on 4 vCPUs (AMD EPYC), summing to 2.4 min.", "BLYP single point, 3 runs (spin-polarised, light settings): from 6 s to 22 s (both of those: 20 atoms, 128 k-points) on 16 vCPUs (AMD EPYC), summing to 45 s.", "BLYP relaxation, 3 runs (5 atoms, 400 k-points, spin-polarised, 6 steps): 8 to 12 s each on 4 vCPUs (AMD EPYC), summing to 29 s.", "BLYP relaxation, 5 runs (10 atoms, spin-polarised): from 6 s (196 k-points, 6 steps) to 23 s (200 k-points, 2 steps) on 16 vCPUs, summing to 75 s.", "BLYP single point with band energies, 3 runs (5 atoms, 800 k-points, spin-polarised): from 9 s (bands at 6 k-points) to 22 s (bands at 185 k-points) on 4 vCPUs (AMD EPYC), summing to 41 s.", "Together these used 47 vCPU-minutes."]}}